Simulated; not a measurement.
{"formula": "La2MgN", "space_group": "Imma", "property": "plasma frequency and Fermi velocity", "method": {"name": "r²SCAN+rVV10", "program": "The DFT code and BoltzTraP2 26.3.1", "known_error": "In our tests on 28 metals, its plasma frequencies missed the measured ones by 13% in the median and were mostly too high, most of all in the magnets Fe and FeSn, at 1.7 and 2.6 times the measured."}, "notes": ["BoltzTraP2 interpolated the bands from 2902 irreducible k-points. The sums over the Fermi surface are at 300 K, without spin–orbit coupling. The plasma frequency is Drude's, unscreened. All electrons are taken to have one mean free path λ, which isn't calculated. Correlations that make electrons heavier are left out.", "These are the figures of the magnetic order that is given, and can change much with that order."], "caution": "The crystal's structure or ground state is in some doubt; see the notes after the results.", "structure": {"cell": {"a": 5.393, "b": 7.721, "c": 10.614}, "sites": [["La", "4a", 0, 0, 0], ["La", "4e", 0, 0.25, 0.3541], ["Mg", "4e", 0, 0.25, 0.6856], ["N", "4e", 0, 0.25, 0.1389]], "relaxed_in": "r²SCAN+rVV10", "starting_structure": "a calculated one from the Alexandria database"}, "values": {"plasma_frequency_eV": 2.64, "rms_fermi_velocity_1e5_m_per_s": 2.97, "resistivity_times_mean_free_path_1e-16_ohm_m2": 23.4, "lowest_plasma_frequency_eV": 2.24, "highest_plasma_frequency_eV": 3.06, "resistivity_times_mean_free_path_along_best_axis_1e-16_ohm_m2": 18.3, "resistivity_times_mean_free_path_along_worst_axis_1e-16_ohm_m2": 29.6, "spin_polarisation_of_current_percent": 0}, "ground_state": {"method": "r²SCAN+rVV10", "program": "dft", "energy_above_hull_meV_per_atom": 115, "magnetic_order": "ferromagnetic", "kind_of_order_is_decided_in_this_method": false}, "notes_on_the_results": {"notes": ["The plasma frequency is 3.06 eV along b, 2.54 along c and 2.24 along a, with a root mean square of 2.64.", "The resistivity times λ is 18.3 × 10⁻¹⁶ Ω m² along b, 25.0 along c and 29.6 along a, with a harmonic mean of 23.4.", "The mean plasma frequency is 1.87 eV for the majority spin and 1.86 eV for the minority spin, which add in squares. In these sums the two spins have 0.49 and 0.34 states per eV and atom, with root-mean-square velocities of 2.75 and 3.26 × 10⁵ m/s. With one relaxation time, the current's spin polarisation is 0%.", "The remaining notes are on the crystal's structure and ground state.", "The magnetic order is undecided, since the lowest states are too close to rank with confidence. DFT often gives a metal weak moments that the real one lacks, so this one's may not be real."]}, "run_times": {"this_property": ["r²SCAN+rVV10 single point with band energies, 11 runs (8 atoms, 540 k-points, spin-polarised): from 43 s (bands at 188 k-points) to 97 s (bands at 968 k-points) on 16 vCPUs (Intel Xeon), summing to 13 min.", "BoltzTraP2, band interpolation and Boltzmann transport, 5 runs (8 atoms): from 4 s (12 bands, 407 irreducible k-points) to 52 s (12 bands, 2,902 irreducible k-points) on 4 vCPUs (AMD EPYC), summing to 79 s.", "Together these used 3.7 vCPU-hours."]}}